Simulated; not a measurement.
{"conductor": "NbAs (TaAs type)", "space_group": "I4_1md (109)", "shape": "a free-standing (100) film", "atoms_in_the_bare_cut's_repeat": "Nb6As6", "nominal_thickness_nm_at_r²SCAN's_lattice": 0.52, "series": ["The (100) films of NbAs (TaAs type)"], "about": "The ballistic conductance counts the channels that are open along the current, with the atoms at rest. It's the most that this perfect periodic structure could pass, with ideal contacts, and isn't a resistivity: a real line conducts far less once it's longer than a mean free path, and roughness can scatter its surface's states most.", "method": "Plane-wave PAW DFT in VASP, in r²SCAN, PBEsol and RPBE, at 450 eV, with the datasets As and Nb_pv, about 15 Å of vacuum and no dipole correction. The structure is r²SCAN's, and in PBEsol and RPBE it's scaled evenly to that method's own bulk volume, without being relaxed again. The self-consistent run, which gives the work function, has a Gaussian smearing of 0.06 eV, and k-points that span 60 Å or more. In its fixed potential we took the bands and their slopes at 85 k-points in r²SCAN. Our own script then continued each level linearly across its cell of that mesh, found the chemical potential at 300 K, and averaged the number of open channels over the electrons' energies. The bulk's values are calculated likewise, along the same direction, with our tests' finer mesh and shorter step, which may still leave them a few per cent too high. The nominal thickness is that of a layer that holds the conductor's atoms at the bulk's mean volume for an atom. The excess energy is at 0 K, over as much of the bulk crystal as its atoms make. 1 fΩ m² is 10⁻¹⁵ Ω m², and one quantum is 77.5 µS.", "structure_found_by": "It's a flat cut through the crystal. It keeps r²SCAN's bulk lattice along its plane, in the shortest repeat. PBEsol relaxed all its atoms, both as cut and from a shaken start with no symmetry. The shaken one ended no lower, to within 5 meV, so r²SCAN then relaxed the other. Longer repeats and other packings weren't searched, so it needn't be the lowest form, and a real film might reconstruct or break up. r²SCAN's relaxation has 0.1 eV of smearing, and k-points that span 40 Å or more. With those it also tried a start with parallel moments and one with mixed signs. The cell is 0.042 eV lower with moments, so it was relaxed again with them, and the other methods start from those. Each method's final run also started from larger moments, whose state is taken, with no further relaxation, if it's over 3 meV lower. Another magnetic order may be lower still.", "tests": "Our sums gave free electrons' exact conductance within 1% in one, two and three dimensions, but they can miscount at a node or a small gap, usually upwards, unless the mesh there is very fine. Several metals' bulk conductances are within about 1% of those that a second code, our DFT code, gave by another method, and CoSi's and CuAl2's within 3%. A finer mesh moved most tested bulks' by at most about 1%. In seven films, of Cu, Ru, Mo, NiAl, MoP, CoSi and NbAs, a cutoff of 600 eV, 5 Å more vacuum, denser k-points or a finer mesh for the bands moved r²SCAN's conductance by at most 1.1%, its excess energy by 0.4% and its work function by 0.03 eV (0.7%). ", "lab_check": "The conductance hasn't been checked against measurements. The work functions missed our check, on 24 clean faces of ten elements, in films of 1.5 nm or more, against Derry, Kern and Worth's recommended values (as arXiv:1902.07811 quotes them). On average r²SCAN's were 0.28 eV (5.9%) off, PBEsol's 0.20 eV (4.2%) and RPBE's 0.41 eV (8.7%), mostly too low, where our mark was 5%. Their changes between faces were 38 to 43% off, against a mark of 35%, though about 89% had the right sign.", "doubts": ["Some of these results are doubtful; see the notes after them."], "results": {"r²SCAN": {"ballistic_conductance_along": {"[010]": {"in_quanta_of_2e2_over_h_per_nm_of_width": 2.44, "per_area_of_the_cross_section_per_fOhm_m2": 0.363, "the_bulk's_per_fOhm_m2": 0.0468, "over_the_bulk's": 7.76, "quanta_with_the_chemical_potential_shifted_by_eV": {"-0.2": 3.65, "-0.1": 3.13, "+0.1": 2.44, "+0.2": 2.61}, "percent_in_the_up_spin": 52}, "[001]": {"in_quanta_of_2e2_over_h_per_nm_of_width": 1.07, "per_area_of_the_cross_section_per_fOhm_m2": 0.159, "the_bulk's_per_fOhm_m2": 0.021, "over_the_bulk's": 7.57, "quanta_with_the_chemical_potential_shifted_by_eV": {"-0.2": 1.48, "-0.1": 1.54, "+0.1": 1.15, "+0.2": 1.48}, "percent_in_the_up_spin": 61}}, "density_of_states_at_the_chemical_potential_per_eV_and_atom_of_the_conductor": 0.565, "the_bulk's_density_of_states": 0.0445, "work_function_eV": 4.57, "excess_energy_eV_per_atom": 1.016, "excess_energy_per_nominal_surface_J_m2": 2.39, "moments_in_the_atoms'_spheres_muB": {"least": -0.26, "most": 0.76, "sum": 1.13}}, "PBEsol": {"lengths_scaled_by": 0.9915, "ballistic_conductance_along": {"[010]": {"in_quanta_of_2e2_over_h_per_nm_of_width": 3.02, "per_area_of_the_cross_section_per_fOhm_m2": 0.454, "the_bulk's_per_fOhm_m2": 0.0501, "over_the_bulk's": 9.07, "quanta_with_the_chemical_potential_shifted_by_eV": {"-0.2": 3.9, "-0.1": 3.58, "+0.1": 2.77, "+0.2": 3.0}, "percent_in_the_up_spin": 51}, "[001]": {"in_quanta_of_2e2_over_h_per_nm_of_width": 1.88, "per_area_of_the_cross_section_per_fOhm_m2": 0.283, "the_bulk's_per_fOhm_m2": 0.0226, "over_the_bulk's": 12.5, "quanta_with_the_chemical_potential_shifted_by_eV": {"-0.2": 1.57, "-0.1": 1.8, "+0.1": 1.48, "+0.2": 1.55}, "percent_in_the_up_spin": 55}}, "density_of_states_at_the_chemical_potential_per_eV_and_atom_of_the_conductor": 0.945, "the_bulk's_density_of_states": 0.0483, "work_function_eV": 4.53, "excess_energy_eV_per_atom": 1.067, "excess_energy_per_nominal_surface_J_m2": 2.55, "moments_in_the_atoms'_spheres_muB": {"least": -0.01, "most": 0.36, "sum": 0.79}}, "RPBE": {"lengths_scaled_by": 1.0074, "ballistic_conductance_along": {"[010]": {"in_quanta_of_2e2_over_h_per_nm_of_width": 2.2, "per_area_of_the_cross_section_per_fOhm_m2": 0.324, "the_bulk's_per_fOhm_m2": 0.0495, "over_the_bulk's": 6.56, "quanta_with_the_chemical_potential_shifted_by_eV": {"-0.2": 3.79, "-0.1": 3.43, "+0.1": 2.4, "+0.2": 2.83}, "percent_in_the_up_spin": 45, "conductivity_over_the_bulk's_if_all_states_had_one_lifetime": 2.97}, "[001]": {"in_quanta_of_2e2_over_h_per_nm_of_width": 1.55, "per_area_of_the_cross_section_per_fOhm_m2": 0.229, "the_bulk's_per_fOhm_m2": 0.0224, "over_the_bulk's": 10.2, "quanta_with_the_chemical_potential_shifted_by_eV": {"-0.2": 1.38, "-0.1": 1.73, "+0.1": 1.42, "+0.2": 1.57}, "percent_in_the_up_spin": 56, "conductivity_over_the_bulk's_if_all_states_had_one_lifetime": 5.83}}, "density_of_states_at_the_chemical_potential_per_eV_and_atom_of_the_conductor": 0.754, "the_bulk's_density_of_states": 0.0529, "work_function_eV": 4.34, "excess_energy_eV_per_atom": 0.883, "excess_energy_per_nominal_surface_J_m2": 2.05, "moments_in_the_atoms'_spheres_muB": {"least": -0.08, "most": 0.52, "sum": 1.03}}, "PBEsol+SOC": {"no_result": "It's magnetic in PBEsol, and we added spin–orbit coupling only where there are no moments."}}, "agreement_on_the_conductance_per_area": {"[010]": {"range_across_methods_as_percent_of_their_mean": 34, "it_is": "above the bulk's in every method"}, "[001]": {"range_across_methods_as_percent_of_their_mean": 55, "it_is": "above the bulk's in every method"}}, "inside_the_film": {"about": "In r²SCAN. The shares of the conductance along [010] weigh each state by its projections on the atoms' spheres, which favour d orbitals.", "layers": 3, "spacings_of_the_top_layers_in_the_bulk_and_here_A": [[1.735, 1.712], [1.735, 1.712]], "percent_of_the_conductance_by_layer_from_the_top": [["Nb2As2", 35.4], ["Nb2As2", 29.3], ["Nb2As2", 35.4]]}, "structure_in_r²SCAN": {"repeat_A": [[3.4692, 0.0, 0.0], [0.0, 11.7848, 0.0]], "currents'_directions": {"[010]": [1.0, 0.0, 0.0], "[001]": [0.0, -1.0, 0.0]}, "atoms_A": [["As", 1.735, 4.025, 7.581], ["As", 0.0, 7.03, 7.461], ["Nb", 1.735, 8.971, 7.531], ["Nb", 0.0, -0.304, 7.578], ["As", 0.0, 9.666, 9.25], ["As", 1.735, 0.863, 9.25], ["Nb", 0.0, 2.994, 9.25], ["Nb", 1.735, 6.004, 9.25], ["As", 1.735, 4.025, 10.919], ["As", 0.0, 7.03, 11.039], ["Nb", 1.735, 8.971, 10.969], ["Nb", 0.0, -0.304, 10.922]], "their_moments_muB": [-0.01, 0.01, -0.26, 0.75, -0.01, -0.04, 0.11, 0.06, -0.01, 0.01, -0.26, 0.75]}, "notes_on_the_results": {"doubts": ["It has moments in r²SCAN, unlike the bulk in these runs. r²SCAN tends to overestimate a metal's moments, so they may be too large or spurious.", "In RPBE the conductance changes by over half within 0.1 eV of the chemical potential, so a small error in the levels would move it much."]}, "run_times": ["r²SCAN relaxation of a bulk crystal, in VASP, 2 runs (4 atoms): 49 to 277 s each on 16 vCPUs (AMD EPYC).", "r²SCAN bands of a bulk crystal, in VASP (4 atoms): 8,225 s on 32 vCPUs (AMD EPYC).", "PBEsol relaxation of a bulk crystal, in VASP, 2 runs (4 atoms): 22 to 97 s each on 16 vCPUs (AMD EPYC, Intel Xeon).", "PBEsol bands of a bulk crystal, in VASP (4 atoms): 2,937 s on 32 vCPUs (AMD EPYC).", "RPBE relaxation of a bulk crystal, in VASP, 2 runs (4 atoms): 27 to 112 s each on 16 vCPUs (AMD EPYC, Intel Xeon).", "RPBE bands of a bulk crystal, in VASP (4 atoms): 5,113 s on 32 vCPUs (AMD EPYC).", "PBEsol bands with spin–orbit coupling of a bulk crystal, in VASP (4 atoms): 16,429 s on 32 vCPUs (AMD EPYC).", "PBEsol relaxation of a film, in VASP, 2 runs (12 atoms): 724 to 1,797 s each on 16 vCPUs (Intel Xeon).", "r²SCAN relaxation of a film, in VASP, 2 runs (12 atoms): 921 to 1,520 s each on 16 vCPUs (AMD EPYC).", "r²SCAN single point of a film, in VASP, 3 runs (12 atoms): 756 to 1,760 s each on 16 vCPUs (AMD EPYC).", "r²SCAN relaxation of a film, in VASP, which ended unfinished (12 atoms): 3,367 s on 16 vCPUs (Intel Xeon).", "r²SCAN bands of a film, in VASP (12 atoms): 4,308 s on 16 vCPUs (AMD EPYC).", "r²SCAN single point of a bulk crystal, in VASP (4 atoms): 173 s on 16 vCPUs (Intel Xeon).", "PBEsol bands of a film, in VASP (12 atoms): 1,690 s on 16 vCPUs (Intel Xeon).", "PBEsol single point of a film, in VASP (12 atoms): 381 s on 16 vCPUs (AMD EPYC).", "PBEsol single point of a bulk crystal, in VASP (4 atoms): 72 s on 16 vCPUs (AMD EPYC).", "RPBE bands of a film, in VASP (12 atoms): 2,729 s on 16 vCPUs (Intel Xeon).", "RPBE single point of a film, in VASP (12 atoms): 383 s on 16 vCPUs (AMD EPYC).", "RPBE single point of a bulk crystal, in VASP (4 atoms): 56 s on 16 vCPUs (Intel Xeon)."]}